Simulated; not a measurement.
{"formula": "Mn7(PO4)6", "space_group": "P-1", "property": "effective masses", "method": {"name": "r²SCAN+U without spin–orbit coupling or phonons, as the bare bands' conductivity masses, averaged over each edge's carriers at 300 K", "program": "The DFT code and BoltzTraP2 26.3.1"}, "notes": ["A carrier's mass is the harmonic mean over directions.", "The distance to the next band is the least at one k-point, among the states within 0.1 eV of the edge.", "A density-of-states mass is that of one band with both spins which would hold as many carriers.", "The moments are held in their order, which a real crystal may have lost at 300 K. Another order, even of nearly the same energy, can halve or double a heavy mass.", "Values are capped at 50 mₑ. A heavier mass is only rough, and the interpolation's noise can make it far too light.", "These masses can depend strongly on the U, and with the same U two codes differed by a quarter in one of our tests. Real carriers in such a crystal may hop as small polarons, which are left out.", "Coordinates of k are in the reciprocal axes of the conventional cell.", "The remaining notes are on the crystal's structure and ground state.", "In our tests on oxides of divalent Mn or Ni, the gap in r²SCAN with a U was mostly too narrow, by up to 1.8 eV.", "r²SCAN+U can choose the wrong magnetic order, or give one to a crystal that really has none."], "caution": "Some of these results are doubtful; see the notes after them.", "structure": {"cell": {"a": 6.337, "b": 8.335, "c": 9.147, "alpha": 100.45, "beta": 108.38, "gamma": 103.17}, "sites": [["Mn", "1a", 0, 0, 0], ["Mn", "2i", 0.0631, 0.7544, 0.5441], ["Mn", "2i", 0.269, 0.8007, 0.2547], ["Mn", "2i", 0.3659, 0.4457, 0.1069], ["P", "2i", 0.1092, 0.6115, 0.8518], ["P", "2i", 0.2376, 0.1642, 0.7733], ["P", "2i", 0.392, 0.2248, 0.3654], ["O", "2i", 0.0186, 0.2041, 0.6654], ["O", "2i", 0.1019, 0.6113, 0.6836], ["O", "2i", 0.1156, 0.5217, 0.1606], ["O", "2i", 0.1454, 0.7821, 0.9625], ["O", "2i", 0.2279, 0.2009, 0.9434], ["O", "2i", 0.2246, 0.9808, 0.7142], ["O", "2i", 0.2413, 0.2571, 0.4621], ["O", "2i", 0.2731, 0.0511, 0.2376], ["O", "2i", 0.3123, 0.5347, 0.9222], ["O", "2i", 0.3678, 0.7711, 0.5135], ["O", "2i", 0.4414, 0.3689, 0.2866], ["O", "2i", 0.461, 0.2842, 0.7747]], "relaxed_in": "r²SCAN+U (U = 1.7 eV on Mn)", "starting_structure": "a calculated one from the Alexandria database"}, "values": {"electron_mass_mₑ": 2.2, "electron_masses_by_direction_mₑ": {"at 4° from a": 0.94, "at 17° from the normal to the ab plane": 3.3, "at 2° from the normal to the ac plane": 38}, "electron_density_of_states_mass_mₑ": 2.1, "effective_density_of_conduction_states_at_300_K_per_cm3": 7.4e+19, "conduction_bottom_at": "Γ", "distance_to_the_next_conduction_band_of_its_spin_eV": 0.16, "distance_to_the_conduction_bottom_of_the_other_spin_eV": 2.38, "hole_mass_mₑ": 5.5, "hole_masses_by_direction_mₑ": {"at 3° from a": 2.0, "at 4° from the normal to the ab plane": 30, "at 14° from b": "over 50"}, "hole_density_of_states_mass_mₑ": 6.0, "effective_density_of_valence_states_at_300_K_per_cm3": 3.7e+20, "valence_top_at": "near k = (−0.52, 0.3, 0.4)", "distance_to_the_next_valence_band_of_its_spin_eV": 0.0, "distance_to_the_valence_top_of_the_other_spin_eV": 0.23}, "ground_state": {"method": "r²SCAN+U", "program": "dft", "energy_above_hull_meV_per_atom": 5, "magnetic_order": "ferrimagnetic", "kind_of_order_is_decided_in_this_method": false}, "notes_on_the_results": {"notes": ["Holes, whose edge lies at a point near k = (−0.52, 0.3, 0.4): 2.00 mₑ at 3° from a, 30.4 at 4° from the normal to the ab plane and 74 at 14° from b, with a harmonic mean of 5.50. Their density-of-states mass, that of one band with both spins which would hold as many carriers as all their valleys do, is 5.99 mₑ. At the edge's own wavevector, the next band of its spin lies 0.08 eV lower. Among the states within 0.1 eV of the edge, that vertical distance falls to zero. The other spin's edge lies about 0.23 eV lower.", "The gap of these bands, 0.53 eV, is well under HSE06's, 1.79, but HSE06 can overstate the gaps of such compounds, so either may be the nearer.", "The real crystal may be a metal, without these band edges.", "The remaining notes are on the crystal's structure and ground state.", "The magnetic order is undecided, since the lowest states are too close to rank with confidence.", "The gap depends on the order: in r²SCAN+U and on the same k-points, another state, with opposed spins and no net moment, has a gap that is 0.31 eV wider."], "on_the_method": {"known_error": "We have no test on magnets or on bands as narrow as its holes', whose masses depend strongly on the functional and the U, and whose real carriers often hop as small polarons."}}, "run_times": {"this_property": ["r²SCAN+U single point with band energies, 9 runs (37 atoms, 96 k-points, spin-polarised): from 51 s (bands at 1 k-point) to 2.5 min (bands at 160 k-points) on 16 vCPUs (AMD EPYC), summing to 15 min.", "BoltzTraP2, band interpolation and Boltzmann transport (37 atoms, 9 bands, 586 irreducible k-points): 6 s on 4 vCPUs (Intel Xeon).", "Together these used 4.0 vCPU-hours."]}}